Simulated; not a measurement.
{"formula": "Gd2O3", "space_group": "C2/m", "property": "surface energy and band edges", "of": {"face": "(1 0 0)", "terminations": ["GdO, with O at 0.43 Å beneath it as cut", "O, with Gd at 0.09 Å beneath it as cut"]}, "method": {"name": "r²SCAN on a slab, with HSE06 for the band edges that are marked so", "program": "dft", "known_error": "Magnets with a gap are untested, and on ten faces of other crystals ionisation energies were on average 0.8 eV too low in r²SCAN and 0.4 eV off in HSE06, and up to 1.7 and 1.1 too low."}, "notes": ["The slab was started in the crystal's magnetic order, and no other was tried at the face.", "The band edges are the crystal's own, and leave out the face's states in the gap, which either side may hold.", "The moments are sizes, for each element's outermost atoms, however deep those lie. Each is within a sphere whose radius is about 0.4 of its atom's shortest bond, so a change in that bond at the face changes the value by that alone.", "The cut breaks 16.0 Gd–O (2.23 to 2.75 Å) bonds per nm², for the two new faces together.", "The slab's two sides differ, so its energy and stress are their means, and any pair of numbers is in the order of the terminations.", "The slab's atoms weren't shaken in DFT, so any distortion that orders the orbitals at the face may have been missed. In our tests with a U on six faces whose ions have a choice of orbitals, shaking lowered two surface energies, by 12 and 23%.", "The slab is bare and stoichiometric. A learned potential (PET-OMat, with Tb for Gd) chose its cut and starting positions, from which r²SCAN relaxed it, with its middle held. A reconstruction may have been missed.", "The remaining notes are on the crystal's structure and ground state.", "A real form can lie above another if it is made at high pressure or temperature. DFT can also misrank two forms, as r²SCAN puts rutile above anatase, and hcp Co above bcc.", "The gap in r²SCAN is typically 20 to 30% too narrow, by our tests.", "r²SCAN can choose the wrong magnetic order, or give one to a crystal that really has none."], "caution": "Some of these results are doubtful; see the notes after them.", "values": {"mean_surface_energy_J_per_m2": 1.21, "ionisation_energy_eV": [4.45, 5.32], "electron_affinity_eV": [0.47, 1.34], "ionisation_energy_hse06_eV": [5.16, 6.1], "electron_affinity_hse06_eV": [-0.13, 0.81], "filled_surface_states_above_valence_top_eV": 0.27, "empty_surface_states_below_conduction_bottom_eV": 0.65, "mean_tensile_surface_stress_averaged_over_directions_N_per_m": 0.8, "outer_atoms_move_out_from_slab_middle_A": [{"Gd": -0.14, "O": -0.07}, {"O": 0.06}], "moment_within_spheres_of_topmost_atoms_μB": [{"Gd": 6.79}, {"Gd": 6.82}], "their_moment_within_spheres_in_the_crystal_μB": [{"Gd": 6.83}, {"Gd": 6.85}]}, "measured": ["Measured on Gd2O3 (Ia-3): electron affinity 2.5 eV."], "structure": {"cell": {"a": 14.129, "b": 3.563, "c": 8.756, "beta": 100.1}, "sites": [["Gd", "4i", 0.1349, 0, 0.4883], ["Gd", "4i", 0.1905, 0, 0.1376], ["Gd", "4i", 0.4669, 0, 0.187], ["O", "2a", 0, 0, 0], ["O", "4i", 0.0281, 0, 0.6565], ["O", "4i", 0.2952, 0, 0.3756], ["O", "4i", 0.3249, 0, 0.029], ["O", "4i", 0.3719, 0, 0.7166]], "relaxed_in": "r²SCAN", "starting_structure": "a calculated one from the Materials Project", "slab": {"atoms": 60, "thickness_A": 27.8, "surface_cell": {"a": 3.56, "b": 8.76, "gamma": 90.0}}}, "ground_state": {"method": "r²SCAN", "program": "dft", "energy_above_hull_meV_per_atom": 21, "magnetic_order": "antiferromagnetic"}, "notes_on_the_results": {"notes": ["The lowest of the face's empty states lies only 1.11 eV under the lower of the two vacuum levels. If it's on that side, it may reach well outside the face.", "Another cut of this face gives 1.18 J/m².", "The remaining notes are on the crystal's structure and ground state.", "The crystal lies 21 meV per atom above another structure of this formula, a measured one (COD 4004084) in space group Ia-3."]}, "run_times": {"this_property": ["The learned potential PET-OMat, first guess at the structure, which DFT may not use (30 atoms): 9 s on 4 vCPUs (AMD EPYC).", "The learned potential PET-OMat, screening and relaxations of candidate slabs, 4 runs: from 52 s (at most 96 atoms, 1 face) to 8.8 min (at most 185 atoms, 7 faces) on 16 vCPUs (AMD EPYC), summing to 18 min.", "r²SCAN relaxation in a fixed cell, 7 runs (spin-polarised, cell with vacuum): from 3.9 min (30 atoms, 10 k-points, 6 steps) to 72 min (120 atoms, 6 k-points, 7 steps) on 16 vCPUs (AMD EPYC), summing to 2.9 h.", "r²SCAN relaxation in a fixed cell (150 atoms, 4 k-points, spin-polarised, cell with vacuum, 7 steps): 82 min on 32 vCPUs (AMD EPYC).", "r²SCAN single point, 15 runs (spin-polarised): from 37 s (30 atoms, 30 k-points) to 23 min (120 atoms, 9 k-points, cell with vacuum) on 16 vCPUs (AMD EPYC), summing to 74 min.", "r²SCAN single point (150 atoms, 6 k-points, spin-polarised, cell with vacuum): 21 min on 32 vCPUs (AMD EPYC).", "r²SCAN single point (30 atoms, 8 k-points, spin-polarised, cell with vacuum): 2.7 min on 4 vCPUs (AMD EPYC).", "r²SCAN single point with band energies, 5 runs (spin-polarised): from 28 s (30 atoms, 18 k-points, bands at 1 k-point) to 37 min (120 atoms, 9 k-points, bands at 16 k-points, cell with vacuum) on 16 vCPUs (AMD EPYC), summing to 67 min.", "r²SCAN single point with band energies (150 atoms, 6 k-points, bands at 17 k-points, spin-polarised, cell with vacuum): 1.8 h on 32 vCPUs (AMD EPYC).", "HSE06 single point with band energies (30 atoms, 18 k-points, bands at 3 k-points, spin-polarised): 7.0 min on 16 vCPUs (AMD EPYC).", "HSE06 single point, 3 runs (spin-polarised, cell with vacuum): from 50 min (60 atoms, 4 k-points) to 2.9 h (90 atoms, 2 k-points) on 32 vCPUs, summing to 4.8 h.", "HSE06 single point (30 atoms, 8 k-points, spin-polarised, cell with vacuum): 25 min on 16 vCPUs (AMD EPYC).", "Together these used 362 vCPU-hours.", "These runs were for 4 cuts of its faces together."]}}